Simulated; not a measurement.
{"formula": "Na3Cd2AsO6", "space_group": "C2/m", "property": "point defect", "of": {"defect": "V on Cd's site"}, "method": {"name": "HSE06 supercell at one k-point, with the atoms held where r²SCAN left them after a search in PBEsol, and corrected for its size", "program": "VASP 6.6.1, with our DFT code for the band gap and the permittivities, and pydefect 0.10.1 for the correction", "known_error": "Twelve levels of V to Ni in five semiconductors, none an oxide or halide, lay 0.2 eV too near the valence band on average and up to 0.75."}, "notes": ["Charges from +3 to −1 were calculated, in a supercell of 72 atoms whose images lie 9.6 Å apart. There, at one mean-value k-point, away from Γ, VASP relaxed 29 defect structures with PBEsol, and then, with r²SCAN, the best at each charge that the defect held. A relaxation stops, often at its first step in the second functional, once it is predicted to gain under 4 meV more in the first or 8 meV in the second, and that gain is counted. One that runs out of steps may have up to 50 meV left. The size correction (after Kumagai and Oba) uses a static permittivity of 8.1 to 16.6 by axis.", "Only the nearest neighbours are listed, so longer bonds may be left out.", "The remaining notes are on the crystal's structure and ground state.", "The gap of an oxide of Zn, Cd, In or tetravalent Sn in r²SCAN is often half the real one."], "caution": "Some of these results are doubtful; see the notes after them.", "structure": {"cell": {"a": 5.585, "b": 9.633, "c": 5.664, "beta": 110.02}, "sites": [["Na", "2a", 0, 0, 0], ["Na", "4g", 0, 0.3356, 0], ["Cd", "4h", 0, 0.1672, 0.5], ["As", "2d", 0, 0.5, 0.5], ["O", "4i", 0.2926, 0, 0.6979], ["O", "8j", 0.2076, 0.3612, 0.7089]], "relaxed_in": "r²SCAN", "starting_structure": "a calculated one from the Open Quantum Materials Database"}, "values": {"host_band_gap_eV": 2.97, "stable_charges": [3, 2, 1, 0], "further_charges_may_be_stable": true, "transition_levels": [{"charges": "+3/+2", "above_valence_band_eV": 0.05, "below_conduction_band_eV": 2.92}, {"charges": "+2/+1", "above_valence_band_eV": 0.98, "below_conduction_band_eV": 1.98}, {"charges": "+1/0", "above_valence_band_eV": null, "below_conduction_band_eV": null}]}, "ground_state": {"method": "r²SCAN", "program": "our DFT code", "energy_above_hull_meV_per_atom": 96, "magnetic_order": "none"}, "notes_on_the_results": {"notes": ["VASP then ran HSE06 on six of the defect's structures and on the perfect cell, with the atoms held. Those are the states that were stable in r²SCAN or might become so, with any other spin that lay lowest in PBEsol but that neither of the two could hold, and the hybrid hasn't tested any other charge. The valence-band top is the perfect cell's highest level, moved by r²SCAN's step from its k-point to the true top, and the gap of 3.0 eV is HSE06's by our DFT code.", "As the Fermi level rises through the gap, the defect's charge goes from +3 to +2, then +1, then 0. (+3/+2) lies 0.05 eV above the valence-band top and 2.92 eV below the conduction-band bottom. (+2/+1) lies 0.98 eV above the valence-band top and 1.98 eV below the conduction-band bottom. (+1/0) isn't settled: at a charge of 0, a further electron may well be held like the one before it, but this method can't show by how much. It isn't known whether the defect can turn negative.", "Counting from the valence-band top, the study from r²SCAN's energies, in the same gap, has (+3/+2) at 0.47 eV; (+2/+1) at 1.32 eV; (+1/0) at 2.50 eV.", "At a charge of +3, it has 6 O at 1.73 to 2.34 Å, where Cd had 6 O at 2.29 to 2.34 Å, and lies 0.4 Å off the site. At a charge of +2, with one unpaired electron and 86% of the atoms' spin on one V, it has 6 O at 1.92 to 2.21 Å, where Cd had 6 O at 2.29 to 2.34 Å. At a charge of +1, with two unpaired electrons and 92% of the atoms' spin on one V, it has 6 O at 1.97 to 2.20 Å, where Cd had 6 O at 2.29 to 2.34 Å.", "At a charge of +3, HSE06 leaves a force of 0.8 eV/Å, net of any in the perfect cell, on an atom, so that state might gain up to some tenths of an eV by relaxing.", "At a charge of −1 at least one starting structure didn't settle, or rearranged the whole cell, and is left out. Where V has a partly filled d or f shell, its levels are less sure, since its structures and spins come from semilocal functionals, and a hybrid too can misplace such a shell. That near the valence-band top, and at so high a charge, (+3/+2) may not lie in the gap at all, given the error of the correction for the cell's size.", "These further numbers aren't settled. Another state at a charge of +3 isn't counted, since some of the charge is in a band. If it is counted, then by HSE06's own states, at +3, +2, +1, 0 and −1, (+3/+2) lies 0.35 eV above the valence-band top, and (+1/0) lies 0.05 eV inside the conduction band. The energy of so spread a hole depends on the cell. At its one k-point, the perfect crystal's highest filled level lies 0.09 eV below the valence-band top, and the hole gains up to 0.15 eV by exchange with itself.", "In the study in r²SCAN, the last hole at a charge of +3 is bound hardly more deeply, if at all, than one that traps itself in the perfect crystal, which gains 0.41 eV with its self-interaction avoided. So it may belong or pass to the host, and that charge may not be stable. HSE06 often makes so wide a gap too narrow, by a few tenths of an eV or, in the widest, by over 2 eV, so levels may lie further from one edge or both than is given, and one just inside the true gap may be missed."]}, "run_times": {"this_property": ["Our DFT code, r²SCAN single point (12 atoms, 4×4×4 k-mesh): 8 s on 4 vCPUs (Intel Xeon).", "Our DFT code, HSE06 single point with band energies (12 atoms, 4×4×4 k-mesh, bands at 2 k-points): 63 s on 16 vCPUs (Intel Xeon).", "Our DFT code, r²SCAN single point with band energies (12 atoms, 135 k-points, bands at 4 k-points): 12 s on 4 vCPUs (Intel Xeon).", "Our DFT code, r²SCAN DFPT Γ-point phonons, permittivity and Born charges with their ground state (12 atoms, 96 k-points, further k-points of its own for the field's response): 64 s on 16 vCPUs (Intel Xeon).", "pydefect, finite-size charge corrections, 36 runs: 2 to 3 s each on 4 vCPUs (AMD EPYC), summing to 95 s.", "Its runs, timed or not, include those on the perfect crystal, and the semilocal search for the defect's structures."]}}